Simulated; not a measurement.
{"formula": "Ag2Nb(S2)(P2S6)", "space_group": "Pnma", "property": "the gap, split-off energies, and Rashba and valley splittings of an insulator", "method": {"name": "a study of the band edges with spin–orbit coupling, starting from the crystal as relaxed in r²SCAN", "program": "dft", "settings": {"functional": "r2SCAN"}, "run_in": "r²SCAN with spin–orbit coupling", "as_run": ["The DFT code calculated the crystal again in r²SCAN with spin–orbit coupling, self-consistently and with no atom moved."], "in_general": "The DFT code finds the band edges self-consistently with spin–orbit coupling, on the ground state's structure. A Rashba or other linear coefficient is half the slope at which the spins' branches part, from where time reversal joins them. In r²SCAN, split-off energies lie typically 5% under the measurements in Carrier and Wei (arXiv:cond-mat/0403409). One giant Rashba splitting matches Sakano's photoemission (arXiv:1205.3005). The gaps are too narrow. The DFT code gives the levels and spins. Our own scripts take their differences and slopes, and take the crystal field out of a split-off energy by Hopfield's model."}, "notes": ["The DFT code calculated the crystal again in r²SCAN with spin–orbit coupling, self-consistently and with no atom moved.", "The crystal has an inversion, which with time reversal keeps every level twofold, so no band's spins are split."], "structure": {"cell": {"a": 12.395, "b": 26.633, "c": 6.813}, "sites": [["Ag", "8d", 0.0819, 0.0552, -0.0039], ["Ag", "8d", 0.1559, 0.0395, 0.5436], ["Nb", "8d", 0.1385, 0.696, 0.9753], ["P", "8d", 0.1128, 0.6064, 0.3172], ["P", "8d", 0.1646, 0.6073, 0.6352], ["S", "4c", 0.0268, 0.25, 0.049], ["S", "4c", 0.1963, 0.25, 0.5051], ["S", "4c", 0.2911, 0.25, 0.7453], ["S", "4c", 0.4335, 0.25, 0.2084], ["S", "8d", 0.0136, 0.6644, 0.2591], ["S", "8d", 0.0284, 0.6215, 0.7892], ["S", "8d", 0.0373, 0.538, 0.2902], ["S", "8d", 0.2469, 0.541, 0.6813], ["S", "8d", 0.2373, 0.166, 0.1872], ["S", "8d", 0.2475, 0.6206, 0.1576]], "relaxed_in": "r²SCAN", "starting_structure": "a measured one from the Crystallography Open Database"}, "values": {"band_gap_with_spin–orbit_coupling_in_r²SCAN_in_eV": 1.91, "split-off_energy_of_the_valence_edge_in_r²SCAN_in_eV": null, "spin_splitting_at_the_valence_edge_in_r²SCAN_in_meV": 0, "linear_coefficient_of_the_valence_edge's_spin_splitting_in_r²SCAN_in_eV_Å": 0, "share_of_Rashba's_pattern_in_the_valence_edge's_spins_in_r²SCAN_in_%": 0, "share_of_the_valence_edge's_spins_on_one_axis_in_r²SCAN_in_%": null, "overall_share_of_the_valence_edge's_spins_on_one_axis_in_r²SCAN_in_%": null, "split-off_energy_of_the_conduction_edge_in_r²SCAN_in_eV": null, "spin_splitting_at_the_conduction_edge_in_r²SCAN_in_meV": 0, "linear_coefficient_of_the_conduction_edge's_spin_splitting_in_r²SCAN_in_eV_Å": 0, "share_of_Rashba's_pattern_in_the_conduction_edge's_spins_in_r²SCAN_in_%": 0, "share_of_the_conduction_edge's_spins_on_one_axis_in_r²SCAN_in_%": null, "overall_share_of_the_conduction_edge's_spins_on_one_axis_in_r²SCAN_in_%": null, "valley_splitting_of_the_valence_edge_in_r²SCAN_in_meV": 0}, "notes_on_the_results": {"notes": ["Band gap with the coupling: 1.91 eV, indirect, from Γ to a point near k = (0.04, 0, 0.19), against 1.91 eV without it. At the valence edge's k-point the direct gap is only 32 meV wider. Here k is in the reciprocal axes of the conventional cell.", "Without the coupling, neither edge is a threefold level that lies clear of the other bands, so no split-off energy is given."]}, "run_times": {"this_calculation": ["r²SCAN+SOC single point with band energies (104 atoms, 6 k-points, with a search for the band edges over many further k-points): 4.1 min on 16 vCPUs (Intel Xeon)."]}}